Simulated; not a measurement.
{"formula": "YUSi2O8", "space_group": "I-4m2", "property": "band gap", "method": {"name": "HSE06, without phonons or spin–orbit coupling", "program": "dft", "known_error": "We have no test on such magnets, and in our tests on four magnetic dioxides of actinides HSE06 missed the measured gap by 0.3 eV on average."}, "notes": ["Whether the gap is direct is judged in the zone of the magnetic cell, which is twice as large as the crystal's primitive cell and folds its bands.", "Spin–orbit coupling, which is left out, splits a partly filled f shell, and may change this gap markedly.", "The remaining notes are on the crystal's structure and ground state.", "The ground state's moments on uranium are the spins alone, without the orbital moments that spin–orbit coupling brings. The real moments on uranium, and their order, may be quite different, or they may vanish.", "r²SCAN+U can choose the wrong magnetic order, or give one to a crystal that really has none."], "caution": "The crystal's structure or ground state is in some doubt; see the notes after the results.", "values": {"band_gap_eV": 3.17, "gap_type": "indirect, but nearly direct", "least_direct_gap_eV": 3.2, "band_gap_with_spin_orbit_eV": null, "sizes_of_the_largest_moments_within_atomic_spheres_μB": {"U": 0.9}}, "structure": {"cell": {"a": 6.882, "c": 6.164}, "sites": [["Y", "2a", 0, 0, 0], ["U", "2c", 0, 0.5, 0.25], ["Si", "2b", 0, 0, 0.5], ["Si", "2d", 0, 0.5, 0.75], ["O", "8i", 0.1839, 0, 0.668], ["O", "8i", 0.3224, 0, 0.0759]], "relaxed_in": "r²SCAN+U (U = 1 eV on uranium)", "starting_structure": "a calculated one from the Alexandria database"}, "ground_state": {"method": "r²SCAN+U", "program": "dft", "energy_above_hull_meV_per_atom": 10, "band_gap_eV": 1.65, "band_gap_with_spin_orbit_eV": 1.49, "magnetic_order": "antiferromagnetic", "kind_of_order_is_decided_in_this_method": false}, "notes_on_the_results": {"notes": ["HSE06 with spin–orbit coupling isn't set up here for magnets. The change that the coupling makes in r²SCAN+U would leave a gap of 3.01 eV, but what it does to this partly filled shell there needn't hold in HSE06.", "The remaining notes are on the crystal's structure and ground state.", "The magnetic order is undecided, since the lowest states are too close to rank with confidence.", "The gap depends on the order: in r²SCAN+U and on the same k-points, another state, with a net moment of 1.0 μB per formula unit, has a gap that is 0.15 eV narrower."]}, "run_times": {"this_property": ["HSE06 single point with band energies, 2 runs (24 atoms, 30 k-points, bands at 4 k-points, spin-polarised): 7.5 to 9.4 min each on 16 vCPUs (Intel Xeon).", "PBEsol+U single point, 2 runs (24 atoms, 16 k-points, spin-polarised): 31 to 45 s each on 4 vCPUs (Intel Xeon).", "PBEsol+U search for the lowest filling of the orbitals (24 atoms, 16 k-points, spin-polarised, light settings): 91 s on 4 vCPUs (Intel Xeon).", "Together these used 4.7 vCPU-hours."]}}